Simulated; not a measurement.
{"formula": "CsGaCl4", "space_group": "Pnma", "property": "orbital make-up of the electronic states", "method": {"name": "r²SCAN+rVV10, with Löwdin's projections of the states", "program": "our DFT code", "known_error": "In our tests on 61 crystals, our DFT code and VASP agreed within 0.05 eV on a centre and 1 point on a share nine times in ten, but another choice of orbitals often changes a share by 10 to 60% of itself, and typically moves a centre by 0.1 eV, or by 0.3 for an early metal's d and 0.7 for a metal's p."}, "notes": ["Our DFT code projects the states on free atoms' orbitals, made orthogonal by Löwdin's method, and our own script averages over energy, so counts and shares are approximate.", "A shell's centre is the mean energy of the middle 80% of its filled states, over all its element's atoms, and its marks are the means around their 10% and 90% points. Its count includes its share of the bonds, so a formally empty shell has one too.", "Energies are from the valence-band top, and states are counted down to −17 eV. A shell may have gaps between its marks, so its centre is a mean and needn't be a level. Weight in a distant band can pull a mark far out, and the centre too.", "The shares of the highest filled and the lowest empty state are means over any states that are degenerate with them. Those within 0.3 eV can differ, since a flatter band nearby can outweigh that state.", "The rest of the states lies in shells that aren't named, such as most elements' outer s, or in no orbital, as between the atoms. At the lowest empty state it is so large that the named shells are a poor description. Most metals' empty p shells aren't projected on, so their neighbours' counts and shares take in part of that weight.", "The empty d shell of Cs isn't projected on, so the other atoms' shares take in part of that weight.", "These states are calculated without spin–orbit coupling, which would split Cs 5p.", "The remaining notes are on the crystal's structure and ground state.", "The gap of a halide in r²SCAN+rVV10 is typically 25 to 35% too narrow, by our tests."], "structure": {"cell": {"a": 11.607, "b": 7.006, "c": 9.259}, "sites": [["Cs", "4c", 0.1796, 0.25, 0.1707], ["Ga", "4c", 0.0741, 0.25, 0.6927], ["Cl", "4c", 0.2262, 0.25, 0.555], ["Cl", "4c", 0.4136, 0.25, 0.9283], ["Cl", "8d", 0.0835, 0.0002, 0.8334]], "relaxed_in": "r²SCAN+rVV10", "starting_structure": "a measured one from the Crystallography Open Database"}, "values": {"filled_shells": {"Cs 5p": {"electrons_per_atom": 6.0, "centre_eV": -5.53, "lower_mark_eV": -5.6, "upper_mark_eV": -5.2}, "Ga 4s": {"electrons_per_atom": 0.8, "centre_eV": -7.35, "lower_mark_eV": -14.1, "upper_mark_eV": -4.6}, "Ga 4p": {"electrons_per_atom": 1.5, "centre_eV": null, "lower_mark_eV": null, "upper_mark_eV": -1.9}, "Cl 3p": {"electrons_per_atom": 5.5, "centre_eV": -1.02, "lower_mark_eV": -3.1, "upper_mark_eV": -0.2}}, "shares_within_0.3_eV_of_the_valence_band_top_percent": {"Cl 3p": 99, "the rest": 1}, "shares_within_0.3_eV_of_the_conduction_band_bottom_percent": {"Ga 4s": 42, "Cl 3p": 29, "Ga 4p": 1, "the rest": 29}, "shares_of_the_highest_filled_state_percent": {"Cl 3p": 100}, "shares_of_the_lowest_empty_state_percent": {"Ga 4s": 36, "Cl 3p": 23, "the rest": 41}}, "ground_state": {"method": "r²SCAN+rVV10", "program": "our DFT code", "energy_above_hull_meV_per_atom": 0, "magnetic_order": "none"}, "notes_on_the_results": {"notes": ["Part of Ga 4p lies far down, among the s bands, which pull its lower mark down to −14.2 eV, and can pull its centre too, which comes out at −6.39 eV, so neither is given as a value.", "The highest energy at which Cs 5p holds most of the states is −5.41 eV, and the next band begins 0.40 eV above that."]}, "run_times": {"this_property": ["Our DFT code, r²SCAN+rVV10 single point with density of states (24 atoms, 36 k-points, 240-point k-mesh for the density of states): 61 s on 16 vCPUs (AMD EPYC)."]}}